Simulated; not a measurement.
{"formula": "Na3PaGe2S6", "space_group": "C2/m", "property": "electric field gradients and quadrupole couplings", "method": {"name": "r²SCAN", "program": "dft", "known_error": "In our tests on 74 crystals, 83 quadrupole couplings of various elements lay typically 10% from the measured ones, and within 25% four times in five, though small ones can be far off."}, "notes": ["The gradients are for atoms at rest. Vzz is the tensor's principal value of largest size. A coupling is the size of eQVzz/h, for the isotope's tabulated quadrupole moment Q (Stone, IAEA, INDC(NDS)-0833, 2021). A site's number counts its element's sites in the structure's order. The gradients are calculated with harder PAW data than usual, which can change the gradients at elements other than Pa by about a tenth.", "Spin–orbit coupling is left out, which can move the gradients at and beside Pa. In our tests it moved some heavy elements' by next to nothing, and Bi's in Bi₂Se₃ by over half.", "The remaining notes are on the crystal's structure and ground state.", "Few compounds of Pa have been made, so a missing competing phase is likelier than usual.", "The gap in r²SCAN is typically 20 to 30% too narrow, by our tests.", "With spin–orbit coupling a gap in r²SCAN is usually too narrow, so it needn't be nearer the real one than the gap without."], "values": {"sites": {"Na1": {"Vzz_1e21_V_per_m2": -0.38, "asymmetry": 0.76, "isotope": "23Na", "quadrupole_coupling_size_MHz": 0.964, "highest_NQR_line_MHz": 0.526}, "Na2": {"Vzz_1e21_V_per_m2": -0.27, "asymmetry": 0.07, "isotope": "23Na", "quadrupole_coupling_size_MHz": 0.668, "highest_NQR_line_MHz": 0.334}, "Pa": {"Vzz_1e21_V_per_m2": 17.9, "asymmetry": 0.05, "Vzz_axis": "at 55° to its shortest bond (to S)"}, "Ge": {"Vzz_1e21_V_per_m2": -0.69, "asymmetry": 0.04, "isotope": "73Ge", "quadrupole_coupling_size_MHz": 3.27, "highest_NQR_line_MHz": 0.545}, "S1": {"Vzz_1e21_V_per_m2": -5.03, "asymmetry": 0.02, "isotope": "33S", "quadrupole_coupling_size_MHz": 8.43, "highest_NQR_line_MHz": 4.22}, "S2": {"Vzz_1e21_V_per_m2": -4.57, "asymmetry": 0.12, "isotope": "33S", "quadrupole_coupling_size_MHz": 7.68, "highest_NQR_line_MHz": 3.85}}}, "structure": {"cell": {"a": 6.861, "b": 11.884, "c": 6.871, "beta": 109.41}, "sites": [["Na", "2a", 0, 0, 0], ["Na", "4g", 0, 0.3274, 0], ["Pa", "2d", 0, 0.5, 0.5], ["Ge", "4h", 0, 0.1645, 0.5], ["S", "4i", 0.2483, 0, 0.7218], ["S", "8j", 0.237, 0.3381, 0.7229]], "relaxed_in": "r²SCAN", "starting_structure": "a calculated one from the Alexandria database"}, "ground_state": {"method": "r²SCAN", "program": "dft", "energy_above_hull_meV_per_atom": 47, "magnetic_order": "none"}, "run_times": {"this_property": ["r²SCAN single point with electric field gradients (12 atoms, 160 k-points, 800 eV cutoff): 67 s on 4 vCPUs (Intel Xeon)."]}}